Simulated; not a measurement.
{"formula": "Co2GaAl", "space_group": "P4/mmm", "property": "magnetic moments under pressure", "method": {"name": "r²SCAN, from cells of slightly less and more volume with the shape and atoms relaxed, at 0 K", "program": "dft", "known_error": "In our tests of r²SCAN on three strongly magnetic metals, the net moment's fall with pressure was within 12% of the measured one in two of them, but three times too small in YFe₂, and in 29 crystals whose d ln m/d ln V was 1 or more, another meta-GGA found no magnetic order in half, and typically differed by a factor of two in the rest."}, "notes": ["The remaining notes are on the crystal's structure and ground state.", "r²SCAN puts the magnetic metals Cr, Fe and Co too low in energy beside many of their compounds, so one that has been made can seem unstable, most of all where that element is among its competing phases.", "r²SCAN can give a metal moments that are too large, or that the real one lacks, and can choose the wrong order."], "values": {"log_moment_slope_with_log_volume": 4.22, "hydrostatic_bulk_modulus_GPa": 174}, "structure": {"cell": {"a": 3.973, "c": 2.919}, "sites": [["Co", "2e", 0, 0.5, 0.5], ["Ga", "1a", 0, 0, 0], ["Al", "1c", 0.5, 0.5, 0]], "relaxed_in": "r²SCAN", "starting_structure": "a calculated one from the Alexandria database"}, "ground_state": {"method": "r²SCAN", "program": "dft", "energy_above_hull_meV_per_atom": 2, "magnetic_order": "antiferromagnetic"}, "notes_on_the_results": {"notes": ["With 2% less and more volume (steps of 0.02 in ln V), and the shape and atoms relaxed, in the same magnetic order, the pressure changes by +3.68 and −3.30 GPa, which is a bulk modulus of 174 GPa. Each 1% of volume changes a by 0.29% and c by 0.42%.", "The integral of the spin density's size, which is 0.39 μB per atom, changes by −8.22% when squeezed and by +8.68% when stretched, so d ln m/d ln V is 4.22."]}, "run_times": {"this_property": ["r²SCAN relaxation in a fixed cell, 5 runs (4 atoms, 4,536 k-points, spin-polarised, 1 step): 15 to 17 s each on 16 vCPUs (AMD EPYC), summing to 80 s."]}}